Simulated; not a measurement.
{"formula": "HgAsP", "space_group": "R3m", "property": "piezoelectric response", "method": {"name": "r²SCAN+rVV10, from the Berry phases and stresses of strained cells, the Born charges and the vibrations at Γ, at 0 K, with the response to a field in r²SCAN", "program": "dft", "known_error": "In our tests of r²SCAN on three crystals like wurtzite, d₃₃ was 2 to 20% from the measured one, and a soft crystal's coefficients, or those whose electrons' and atoms' parts largely cancel, can be much further off."}, "notes": ["The coefficients are the independent ones of one domain, in Voigt's notation, with x along a and y in the plane of a and b. e is for a held strain, and d for a free crystal. Both change sign in the inverted crystal.", "The values leave out spin–orbit coupling.", "The remaining notes are on the crystal's structure and ground state.", "Without spin–orbit coupling, a narrow gap in r²SCAN+rVV10 of a compound of Sb, Te, Hg or Tl can be too wide as well as too narrow."], "caution": "Some of these results are doubtful; see the notes after them.", "structure": {"cell": {"a": 3.413, "c": 22.104}, "sites": [["Hg", "3a", 0, 0, 0], ["As", "3a", 0, 0, 0.1948], ["P", "3a", 0, 0, 0.4689]], "relaxed_in": "r²SCAN+rVV10", "starting_structure": "a calculated one from the Alexandria database"}, "values": {"largest_longitudinal_e_C_per_m2": 0.22, "largest_longitudinal_d_pC_per_N": 15.6, "largest_shear_d_pC_per_N": null, "size_of_hydrostatic_d_pC_per_N": 5.9, "largest_longitudinal_g_mV_m_per_N": 133, "largest_thickness_coupling_k2_percent": 1.7, "largest_shear_thickness_coupling_k2_percent": null, "largest_clamped_film_e31f_C_per_m2": 0.17, "largest_harvesting_figure_GPa": 0.24, "e_C_per_m2": {"e15": -0.16, "e22": 0.0, "e31": 0.06, "e33": -0.22}, "d_pC_per_N": null, "elastic_constants_GPa": {"C11": 100, "C12": 23.2, "C13": 11.2, "C33": 29.3, "C44": 4.3, "C14": 0.7}}, "ground_state": {"method": "r²SCAN+rVV10", "program": "dft", "energy_above_hull_meV_per_atom": 63, "magnetic_order": "none"}, "notes_on_the_results": {"notes": ["Strain coefficients, for a free crystal, as calculated but too unsure to count: d₁₅ = −36.3, d₂₂ = −0.3, d₃₁ = 1.3 and d₃₃ = −8.4 pC/N.", "The longitudinal e is largest in size along c, at −0.22 C/m². Of that, −0.20 comes from the electrons with the atoms held, and −0.02 from the atoms' shifts.", "A plate's most nearly longitudinal thickness vibration has a coupling k² of up to 1.7%, with the plate's normal along c. Along it, the static permittivity with the cell held is 10.4, and the stiffness against stretching is 29 GPa. A shear thickness vibration's k² is too unsure to count as a result, since a small error in the forces would change it by more than a quarter.", "In a film that its substrate holds in the plane, the transverse coefficient e₃₁,f, which is the charge on its faces for a stretch in the plane, is up to 0.17 C/m² in size, with the film's normal along (x, y, z) = (0.00, −0.90, 0.44). With that normal, e₃₁,f is +0.17 C/m² for a stretch along (x, y, z) = (0.00, 0.44, 0.90), against +0.09 for one across that. Of the +0.17, −0.07 comes from the electrons with the atoms held, and +0.24 from the atoms' shifts, to which the vibration at 339 cm⁻¹ (71% P and 29% As, by kinetic energy) gives +0.21. The harvesting figure e₃₁,f²/ε is up to 0.24 GPa, with the normal along (x, y, z) = (0.00, −0.88, 0.48), where the film's relative permittivity is 14.3.", "The strain coefficients d are too unsure to count one by one, since together they would change by more than a quarter with C₁₁, C₂₂, … C₆₆ each 1 GPa stiffer and the vibrations stiffer by their likely error. Most of that change comes from the elastic constants. So stiffened, the largest shear coefficient would be 27.0 pC/N. The largest longitudinal d is less sensitive, and is 15.6 pC/N in size, with the field along (x, y, z) = (0.00, 0.75, 0.66). A plate's largest voltage coefficient g is less sensitive, and is 133 mV m/N in size, with the field along (x, y, z) = (0.00, 0.68, 0.74). The hydrostatic coefficient, which is the polarisation that an equal pressure on all sides gives, is less sensitive, and is 5.9 pC/N in size. For a field along the polar axis, in whichever sense gives the larger result, the least of the three principal strain coefficients is −1.3 pC/N.", "Those oversensitive figures came out as follows: the shear k² 4.1% and the largest shear coefficient 36.3 pC/N.", "The remaining notes are on the crystal's structure and ground state.", "The crystal's relaxation began in space group Cm with 3 atoms in the primitive cell, and ended within 0.03 Å of the higher symmetry of space group R3m."]}, "run_times": {"this_property": ["r²SCAN+rVV10 finite-difference Γ-point phonons with their ground state (3 atoms, 288 k-points): 73 s on 4 vCPUs (Intel Xeon 6975P-C).", "r²SCAN DFPT permittivity and Born charges with their ground state (3 atoms, 288 k-points, 15×15×15 k-mesh for the density and further k-points of its own for the field's response): 9.5 min on 4 vCPUs (AMD EPYC 7R43).", "r²SCAN+rVV10 single point with Berry-phase polarisation, 6 runs (3 atoms, 10×10×10 k-mesh): 37 s to 1.9 min each on 4 vCPUs, summing to 5.3 min.", "r²SCAN+rVV10 single point with Berry-phase polarisation, 3 runs (3 atoms, 10×10×10 k-mesh): 22 to 25 s each on 16 vCPUs (AMD EPYC), summing to 71 s.", "Together these used 83 vCPU-minutes."]}}